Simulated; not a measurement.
{"formula": "SmMo6Se8", "space_group": "R-3", "property": "electric field gradients and quadrupole couplings", "method": {"name": "r²SCAN", "program": "our DFT code", "known_error": "In our tests on 74 crystals, 83 quadrupole couplings of various elements lay typically 10% from the measured ones, and within 25% four times in five, though small ones can be far off."}, "notes": ["The gradients are for atoms at rest. Vzz is the tensor's principal value of largest size. A coupling is the size of eQVzz/h, for the isotope's tabulated quadrupole moment Q (Stone, IAEA, INDC(NDS)-0833, 2021). A site's number counts its element's sites in the structure's order.", "In our tests on five metals of lanthanides with 4f in the core, each relaxed in both codes, our DFT code's and VASP's gradients at atoms other than the lanthanide and Pt differed by up to a quarter, and small ones and their asymmetries by more.", "Any hyperfine field from the 4f moments of Sm is left out.", "The remaining notes are on the crystal's structure and ground state.", "Sm is calculated as trivalent, with its 4f electrons held in the core, so their moment and levels are left out. Its PAW file is pslibrary's, regenerated with an added f projector that was set by agreement with VASP."], "caution": "Some of these results are doubtful; see the notes after them.", "values": {"sites": {"Sm": {"Vzz_1e21_V_per_m2": null}, "Mo": {"Vzz_1e21_V_per_m2": -3.31, "asymmetry": 0.77, "Vzz_axis": "at 24° to its shortest bond (to Se)", "isotope": "95Mo", "quadrupole_coupling_size_MHz": 1.76, "highest_NQR_line_MHz": 0.483}, "Se1": {"Vzz_1e21_V_per_m2": 3.53, "asymmetry": 0.0}, "Se2": {"Vzz_1e21_V_per_m2": -9.02, "asymmetry": 0.36}}}, "structure": {"cell": {"a": 9.526, "c": 11.923}, "sites": [["Sm", "3a", 0, 0, 0], ["Mo", "18f", 0.0163, 0.1687, 0.4072], ["Se", "6c", 0, 0, 0.2396], ["Se", "18f", 0.0037, 0.6278, 0.7489]], "relaxed_in": "r²SCAN", "starting_structure": "a calculated one from the Materials Project"}, "ground_state": {"method": "r²SCAN", "program": "our DFT code", "energy_above_hull_meV_per_atom": 1, "magnetic_order_without_4f_moments": "none"}, "notes_on_the_results": {"notes": ["In 10²¹ V/m², Vzz comes out as −13.8 (asymmetry 0.00) at Sm. That isn't given as a value, since the 4f electrons are frozen as a round shell, which leaves out their own gradient.", "By Löwdin's projections, Mo's d orbitals hold 5.24 electrons, and dxy + dx²−y² − (dxz + dyz)/2 − dz² is −0.04, with z along the axis of Vzz. These counts move charge from anions to cations, so they compare only between sites with like neighbours, and to about 0.03 electron. A positive imbalance makes Vzz more positive, but uneven p orbitals, which aren't counted, often outweigh it.", "At Se1 and Se2, a coarser mesh of k-points may change the gradient by up to a quarter, or by 0.04 × 10²¹ V/m² where it is small.", "The remaining notes are on the crystal's structure and ground state.", "The ground state's Fermi level lies about 0.2 eV below a gap of about 0.9 eV, with 1 hole between them for every 15 atoms."]}, "run_times": {"this_property": ["Our DFT code, r²SCAN single point with electric field gradients, 2 runs (15 atoms): 9 s (320 k-points) and 21 s (686 k-points) on 16 vCPUs (AMD EPYC).", "Our DFT code, r²SCAN single point (15 atoms, 320 k-points): 12 s on 16 vCPUs (AMD EPYC).", "Together these used 11 vCPU-minutes."]}}